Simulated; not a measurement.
{"formula": "Ni3Mn2Sb(PO4)6", "space_group": "P1", "property": "orbital make-up of the electronic states", "method": {"name": "r²SCAN+U (U = 2.4 eV on Ni and 1.7 eV on Mn), with Löwdin's projections of the states", "program": "our DFT code", "known_error": "In our tests on eleven compounds of Cr to Ni, VASP's U, which acts on other orbitals than our DFT code's, gave the d states 1 to 9 points more of the valence edge, in one made the lowest empty state another band's, and moved the d states' centre up by up to 0.4 eV and the anion's p down by up to 0.6 in the five where those were compared, while another choice of orbitals often changes a share by 10 to 60% of itself."}, "notes": ["Our DFT code projects the states on free atoms' orbitals, made orthogonal by Löwdin's method, and our own script averages over energy, so counts and shares are approximate.", "A shell's centre is the mean energy of the middle 80% of its filled states, over all its element's atoms, and its marks are the means around their 10% and 90% points. Its count includes its share of the bonds, so a formally empty shell has one too.", "What a shell has below the lowest energy that is counted, as in the 2s bands of N, O and F, is left out, so its count can be short.", "Energies are from the Fermi level, and states are counted down to −12 eV, or −17 for Sb 5s. A shell may have gaps between its marks, so its centre is a mean and needn't be a level. Weight in a distant band can pull a mark far out, and the centre too.", "The U lowers the filled states of the shell that it acts on and raises the empty ones, so these figures depend on its size.", "Densities of states are of both spins, and are converged to about 5%, except beside narrow peaks and in dips. Those at the Fermi level are averaged over about 0.1 eV, so beside a steep edge they take in its tail.", "The rest of the states lies in shells that aren't named, such as most elements' outer s, or in no orbital, as between the atoms. Most metals' empty p shells aren't projected on, so their neighbours' counts and shares take in part of that weight.", "These states are calculated without spin–orbit coupling, which would split Sb 5p.", "The remaining notes are on the crystal's structure and ground state.", "r²SCAN+U can choose the wrong magnetic order, or give one to a crystal that really has none.", "With a U, an order of the d orbitals can distort a crystal far more than it really does."], "caution": "The crystal's structure or ground state is in some doubt; see the notes after the results.", "values": {"filled_shells": {"Ni 3d": {"electrons_per_atom": 8.1, "centre_eV": -2.52, "lower_mark_eV": -5.4, "upper_mark_eV": -0.6}, "Mn 3d": {"electrons_per_atom": 4.9, "centre_eV": -3.91, "lower_mark_eV": -6.3, "upper_mark_eV": -1.5}, "Sb 5s": {"electrons_per_atom": 0.7, "centre_eV": -10.74, "lower_mark_eV": -11.7, "upper_mark_eV": -4.9}, "Sb 5p": {"electrons_per_atom": 1.1, "centre_eV": -7.49, "lower_mark_eV": -9.7, "upper_mark_eV": -3.7}, "P 3p": {"electrons_per_atom": 1.1, "centre_eV": -5.51, "lower_mark_eV": -8.0, "upper_mark_eV": -2.3}, "O 2p": {"electrons_per_atom": 5.1, "centre_eV": -3.45, "lower_mark_eV": -7.4, "upper_mark_eV": -0.8}}, "states_at_the_fermi_level_per_eV_per_atom": 0.045, "mean_states_per_eV_per_atom_in_ranges_from_the_fermi_level": {"−1.5 to 0 eV": 0.7, "−0.3 to 0 eV": 0.25, "0 to 0.3 eV": 0.16, "0 to 1.5 eV": 0.056}, "shares_at_the_fermi_level_percent": {"O 2p": 72, "Ni 3d": 16, "Mn 3d": 8, "P 3p": 1, "the rest": 3}, "states_at_the_fermi_level_per_eV_per_atom_of_its_element": {"Ni 3d": 0.084, "Mn 3d": 0.065, "Sb 5s": 0.0, "Sb 5p": 0.001, "P 3p": 0.002, "O 2p": 0.049}}, "structure": {"cell": {"a": 8.251, "b": 8.289, "c": 8.542, "alpha": 118.11, "beta": 92.82, "gamma": 117.42}, "sites": [["Ni", "1a", 0, 0, 0], ["Ni", "1a", 0.2253, 0.5854, 0.8131], ["Ni", "1a", 0.4975, 0.9984, 0.5017], ["Mn", "1a", 0.3628, 0.2947, 0.6633], ["Mn", "1a", 0.8613, 0.2776, 0.1473], ["Sb", "1a", 0.7232, 0.5871, 0.3121], ["P", "1a", 0.1234, 0.8245, 0.6306], ["P", "1a", 0.301, 0.5062, 0.1193], ["P", "1a", 0.4155, 0.0763, 0.1929], ["P", "1a", 0.6014, 0.7716, 0.6908], ["P", "1a", 0.8149, 0.5044, 0.9065], ["P", "1a", 0.9075, 0.0952, 0.4123], ["O", "1a", 0.0501, 0.9469, 0.7639], ["O", "1a", 0.1014, 0.3193, 0.0927], ["O", "1a", 0.1106, 0.2518, 0.5659], ["O", "1a", 0.193, 0.7154, 0.684], ["O", "1a", 0.2576, 0.1029, 0.142], ["O", "1a", 0.2736, 0.9936, 0.5932], ["O", "1a", 0.308, 0.4567, 0.9248], ["O", "1a", 0.3214, 0.7161, 0.2568], ["O", "1a", 0.4115, 0.8796, 0.0515], ["O", "1a", 0.4312, 0.1281, 0.3946], ["O", "1a", 0.4545, 0.5884, 0.713], ["O", "1a", 0.4646, 0.4893, 0.1958], ["O", "1a", 0.5084, 0.8418, 0.6043], ["O", "1a", 0.6094, 0.3243, 0.7505], ["O", "1a", 0.6263, 0.2737, 0.2242], ["O", "1a", 0.6852, 0.6529, 0.5515], ["O", "1a", 0.754, 0.1203, 0.483], ["O", "1a", 0.7564, 0.9674, 0.883], ["O", "1a", 0.7952, 0.4619, 0.076], ["O", "1a", 0.8456, 0.7215, 0.9746], ["O", "1a", 0.8635, 0.8619, 0.3351], ["O", "1a", 0.9203, 0.1315, 0.2496], ["O", "1a", 0.9636, 0.629, 0.4242], ["O", "1a", 0.9698, 0.4689, 0.8521]], "relaxed_in": "r²SCAN+U (U = 2.4 eV on Ni and 1.7 eV on Mn)", "starting_structure": "a calculated one from the Alexandria database"}, "ground_state": {"method": "r²SCAN+U", "program": "our DFT code", "energy_above_hull_meV_per_atom": 118, "magnetic_order": "ferromagnetic", "kind_of_order_is_decided_in_this_method": false}, "notes_on_the_results": {"notes": ["Within 1.5 eV of the Fermi level the density of states, per eV and atom and averaged over about 0.1 eV, is highest (1.02) at −0.65 eV. Within 1.5 eV of the Fermi level it is lowest (0.000) at the upper end of that range.", "The remaining notes are on the crystal's structure and ground state.", "The crystal's relaxation began in space group R3 with 36 atoms in the primitive cell, and didn't keep that symmetry.", "The magnetic order is undecided, since the lowest states are too close to rank with confidence.", "The electrons with a U may settle in several states, and this is the lowest that a search found in this cell.", "The crystal comes out as a metal with its U, which suits insulators: a U favours moments, and an order of charges or orbitals that would open a gap can be missed."]}, "run_times": {"this_property": ["Our DFT code, r²SCAN+U single point with density of states (72 atoms, 75 k-points, 405-point k-mesh for the density of states, spin-polarised): 73 min on 32 vCPUs (Intel Xeon)."]}}